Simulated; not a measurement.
{"formula": "FeCo4Al5", "space_group": "P4/mmm", "property": "relaxed structure and formation energy", "method": {"name": "r²SCAN", "program": "dft", "known_error": "On magnetic metals in our tests, it missed measured formation enthalpies by 0.08 eV per atom and volumes by 2% on average. Its competing phases and elements may have used one too. Put on one zero, their energies agreed within 0.13 meV per atom in nine of ten, but about one magnetic run in fifty ended in another state."}, "notes": ["A learned potential took the relaxation's first steps, and DFT finished it. No distortion of lower symmetry was looked for, except any that an order of spins or orbitals brings, so the crystal may be unstable against one.", "The hull is built from a list of measured and predicted phases of these elements, in the same method. Most of those were relaxed by a learned potential and then loosely by DFT, which in a few left the potential's cell as it was.", "In our tests the cohesive energies of 22 transition metals missed by 0.4 eV per atom on average, and a compound carries its elements' errors in proportion.", "The states at the Fermi level are averaged over about 0.1 eV.", "A label such as Co1 counts that element's sites, in the structure's order.", "The formation energy is relative to ferromagnetic bcc Fe, ferromagnetic fcc Co (lower in r²SCAN than its usual form) and fcc Al.", "Our list of phases has no other structure of this formula, so none was compared.", "r²SCAN puts the magnetic metals Cr, Fe and Co too low in energy beside many of their compounds, so one that has been made can seem unstable, most of all where that element is among its competing phases. In our tests, the formation energies of CoSb, Co₂P, Zr₂Co, HfCo₂, FeGe, FeSi and Cr₃Si lay about 0.1 to 0.2 eV per atom above measured ones, but those of Pt's alloys with Cr or Fe (CrPt₃, FePt, FePt₃ and Fe₃Pt) lay about as far below.", "r²SCAN can give a metal moments that are too large, or that the real one lacks, and can choose the wrong order."], "values": {"formation_energy_eV_per_atom": -0.471, "energy_above_hull_meV_per_atom": 7, "cohesive_energy_eV_per_atom": 4.62, "band_gap_eV": 0.0, "states_at_fermi_level_per_eV_per_atom": 0.2, "unenhanced_sommerfeld_coefficient_mJ_per_K2_per_mol_of_atoms": 0.48, "density_g_per_cm3": 6.1, "volume_Å3_per_atom": 11.61, "magnetic_order": "antiferromagnetic", "kind_of_order_is_decided_in_this_method": true, "net_moment_μB_per_formula_unit": 0.0, "dimensions_of_bonding": 3, "is_polar": false, "nearest_neighbours_Å": {"Co–Al": 2.45, "Fe–Al": 2.56}, "neighbours": {"Fe": "8 Al at 2.56 Å and 4 Fe at 2.80 Å", "Co1": "8 Al (4 at 2.45 and 4 at 2.46 Å) and 4 Co at 2.80 Å", "Co2": "8 Al at 2.45 Å and 6 Co (4 at 2.80 and 2 at 2.89 Å)", "Al1": "8 Co at 2.45 Å and 4 Al at 2.80 Å", "Al2": "4 Co at 2.46 Å, 4 Fe at 2.56 Å and 4 Al at 2.80 Å", "Al3": "8 Co at 2.45 Å and 4 Al at 2.80 Å"}, "shortest_distances_of_other_pairs_Å": {"Fe–Co": 3.07}, "lowest_mixture_of_other_formulas": [{"formula": "CoAl", "space_group": "Pm-3m", "share_of_atoms": 0.8, "formation_energy_eV_per_atom": -0.537, "structure_is_from": "the Materials Project"}, {"formula": "Fe3Al4", "space_group": "C2/m", "share_of_atoms": 0.14, "formation_energy_eV_per_atom": -0.251, "structure_is_by_analogy": true}, {"formula": "Fe2Al", "space_group": "P-3m1", "share_of_atoms": 0.06, "formation_energy_eV_per_atom": -0.227, "structure_is_from": "Alexandria"}], "energy_above_that_mixture_meV_per_atom": 7}, "structure": {"cell": {"a": 2.799, "c": 14.821}, "sites": [["Fe", "1a", 0, 0, 0], ["Co", "2g", 0, 0, 0.2074], ["Co", "2g", 0, 0, 0.4026], ["Al", "1d", 0.5, 0.5, 0.5], ["Al", "2h", 0.5, 0.5, 0.1091], ["Al", "2h", 0.5, 0.5, 0.3045]], "relaxed_in": "r²SCAN", "before_relaxation": {"source": "a calculated one from the Open Quantum Materials Database", "space_group": "P4/mmm", "cell": {"a": 2.848, "c": 14.261}, "sites": [["Fe", "1a", 0, 0, 0], ["Co", "2g", 0, 0, 0.2015], ["Co", "2g", 0, 0, 0.4005], ["Al", "1d", 0.5, 0.5, 0.5], ["Al", "2h", 0.5, 0.5, 0.0988], ["Al", "2h", 0.5, 0.5, 0.2998]]}}, "notes_on_the_results": {"notes": ["The relaxed crystal is itself among the listed phases, one from OQMD.", "Its electrons could fill whole bands, but these overlap the next by at least 1.18 eV."]}, "run_times": {"relaxation_and_ground_state": ["The learned potential PET-OMat, first guess at the structure, which DFT may not use (10 atoms): 11 s on 4 vCPUs (AMD EPYC).", "r²SCAN single point, 10 runs (10 atoms): from 10 s (392 k-points, light settings) to 35 s (784 k-points, spin-polarised) on 4 vCPUs (AMD EPYC), summing to 3.6 min.", "r²SCAN single point, 13 runs (spin-polarised): from 9 s (20 atoms, 196 k-points, light settings) to 59 s (40 atoms, 128 k-points, light settings) on 16 vCPUs (AMD EPYC), summing to 4.3 min.", "r²SCAN relaxation, 8 runs (spin-polarised): from 11 s (10 atoms, 324 k-points, 5 steps) to 83 s (40 atoms, 98 k-points, 7 steps) on 16 vCPUs (AMD EPYC), summing to 3.9 min.", "r²SCAN single point, 3 runs (spin-polarised, light settings): from 64 s (40 atoms, 128 k-points) to 2.7 min (20 atoms, 196 k-points) on 16 vCPUs (AMD EPYC), summing to 4.9 min.", "r²SCAN single point, 2 runs (10 atoms, spin-polarised, light settings): 5.0 min (392 k-points) and 6.2 min (507 k-points) on 4 vCPUs (AMD EPYC).", "r²SCAN single point with band energies (20 atoms, 392 k-points, bands at 111 k-points, spin-polarised): 35 s on 16 vCPUs (AMD EPYC).", "Together these used 4.6 vCPU-hours."]}}